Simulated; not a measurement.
{"material": "amorphous SiO₂/largely crystalline HfO₂ with an oxide layer of 75% Zr and 25% Na", "family": "dipole layers between amorphous silica and largely crystalline hafnia", "design": {"dopant": "Zr", "codopant": "Na", "share": 25}, "added_cations_1e14_per_cm2": {"Na": 1.81, "Zr": 5.44}, "method": "Learned potentials made this structure. NEP89 quenched the two films, and PET-MAD relaxed them, and then, with every mass set to 25 u, melted the middle of the stack at 5000 K, held it at 3200 K for 4.5 ps, cooled it to 1400 K in 9 ps and then to 100 K, and relaxed it. r²SCAN at 500 eV (PAW, Γ point, dipole correction) then relaxed it for up to 12 steps, towards 0.12 eV/Å. Atoms tagged 0 stayed where the potentials put them, and those tagged 2 moved as one body. The undoped stacks' and crystalline oxides' values were calculated beforehand in the DFT code, with the same PAW files. A threshold shift is the vacuum step of a blank, which is the same stack with a layer of HfO₂, less this stack's.", "check_against_measurements": "This method missed its check: for six elements, differences between mean shifts were 0.32 V off, where 0.25 was allowed and predicting no change gives 0.44. That supports a large change's direction, and not its size. The other quantities are unchecked. No measured shift was compared for Na. No measured shift was compared for Zr.", "limits": "There is no silicon channel, gate metal or fixed charge, and the layer was put at the interface by hand. The potentials have no explicit long-range electrostatics. PET-MAD's energies favour large dipoles more than r²SCAN's do, so it probably exaggerates differences between layers. The slab's free faces can set its gap. The melt's height is fixed by an assumed volume for each oxide, which the added thickness mostly repeats.", "note": "This is one small glass. Its step scatters from glass to glass by 0.6 to 1.2 V, depending on the layer, so only the mean of many is a prediction. A state's shares are as the DFT code divides it among the atoms, and another division would give other shares.", "zero_of_the_shifts": "The blank only adds HfO₂ to HfO₂, which should shift nothing, yet its vacuum step lies 0.26 ± 0.05 V from that of the stack with no layer, for an unknown cause. So the zero of these shifts is unsure by about that much, and those from the blank were mostly more negative than the measured ones.", "threshold_shift_of_all_cells_V": {"mean": -0.462, "standard_error": 0.076, "cells": 128, "mean_from_the_stack_with_no_layer": -0.198}, "r2SCAN": {"vacuum_step_hafnia_less_silica_eV": 0.966, "slab_gap_eV": 3.267, "highest_filled_state_shares": {"O": 0.94, "Si": 0.0, "Hf": 0.05, "Zr": 0.01, "Na": 0.0}, "lowest_empty_state_shares": {"O": 0.68, "Si": 0.28, "Hf": 0.0, "Zr": 0.0, "Na": 0.04}, "threshold_shift_V": -2.466, "largest_force_left_eV_per_angstrom": 0.097, "dopants": {"Na": {"effective_coordination_number": 5.13, "oxygen_bond_angstrom": 2.482, "share_of_its_oxygens_on_Si": 1.0, "share_of_its_oxygens_on_Hf": 0.17}, "Zr": {"effective_coordination_number": 5.56, "oxygen_bond_angstrom": 2.098, "share_of_its_oxygens_on_Si": 0.38, "share_of_its_oxygens_on_Hf": 0.66}}, "Si_O_Si_bridges": 40, "oxygens_on_one_Si": 16, "O_O_bonds": 0}, "structure_from_the_learned_potentials": {"cell_angstrom": [10.5, 10.5, 29.0], "elements": "O Si O O O O Si O O O Si O O O Si O O Si O Si O Si O O O Si O Si Si O Si Si O O O O Si O O O O O Si O O O O O Si Si Si Si O O O O O O O O Si O O Si Si Si O O Si O Si O O Hf O Hf Hf Hf Hf O Hf O Hf Hf O O Hf O Hf O Hf O Hf O O Hf O O O Hf O Hf O O O O O O O O O O Hf O O O O O O O O O O O Hf Hf Hf O Hf O O Hf O O O O Hf O Hf O Hf O O O Zr Zr Zr Zr O Zr O O O O O Na Na O O O O O O O Zr", "tags": "010100001001101001000101011101000010001111011110110101011011111010010011112211221221121212112222111112212221122121222111122212211112121112222121111111111111111111111", "positions_angstrom": [[2.121, 7.28, 5.231], [6.398, 8.433, 9.958], [10.264, 1.556, 7.966], [3.869, 1.35, 13.878], [2.691, 8.242, 7.72], [8.355, 8.876, 6.786], [4.831, 10.38, 6.115], [0.05, 10.174, 6.005], [6.169, 3.191, 13.856], [6.27, 8.581, 8.353], [0.687, 0.964, 6.742], [2.59, 8.155, 11.345], [1.652, 2.673, 9.694], [10.127, 7.461, 5.602], [1.651, 6.854, 11.328], [0.096, 8.623, 8.018], [5.405, 4.219, 6.381], [6.176, 5.373, 10.016], [1.073, 3.748, 7.571], [0.381, 2.865, 8.725], [3.674, 9.359, 5.536], [8.351, 3.163, 10.734], [3.021, 3.514, 5.708], [7.96, 10.345, 15.995], [0.8, 4.905, 5.247], [1.967, 3.414, 16.903], [2.432, 3.383, 15.4], [4.99, 0.212, 13.468], [0.868, 6.426, 5.815], [3.915, 4.762, 13.43], [1.425, 3.586, 5.996], [3.498, 0.993, 8.337], [4.831, 1.484, 5.641], [4.603, 10.494, 7.707], [7.467, 9.418, 10.72], [6.742, 6.724, 6.624], [9.913, 8.779, 6.556], [4.023, 2.496, 7.939], [3.484, 0.894, 9.918], [3.333, 2.996, 11.568], [9.285, 7.279, 14.407], [8.421, 3.534, 12.327], [6.857, 8.356, 6.868], [5.032, 4.865, 11.006], [2.51, 5.451, 11.217], [9.696, 3.361, 9.755], [6.815, 6.86, 10.292], [1.055, 6.288, 7.433], [3.712, 4.551, 11.881], [7.749, 3.485, 13.875], [1.317, 7.613, 8.323], [7.99, 6.515, 14.956], [0.813, 2.128, 5.592], [6.684, 7.338, 14.393], [2.126, 0.716, 7.485], [8.656, 10.485, 12.826], [3.873, 9.75, 12.726], [6.137, 9.443, 5.872], [7.312, 4.221, 10.002], [1.094, 7.013, 9.792], [4.098, 8.428, 11.785], [7.906, 1.585, 10.701], [0.584, 6.912, 12.499], [5.452, 5.758, 6.994], [7.574, 0.3, 11.683], [3.242, 7.932, 6.203], [4.287, 6.706, 6.387], [4.931, 8.83, 10.46], [4.372, 2.923, 6.396], [5.309, 5.519, 8.601], [2.507, 1.851, 10.802], [7.996, 4.959, 14.535], [1.656, 0.851, 11.68], [4.497, 6.01, 17.664], [2.64, 3.411, 21.748], [4.39, 4.826, 22.234], [0.83, 7.51, 14.585], [9.816, 3.578, 19.375], [4.39, 10.073, 22.247], [6.145, 5.938, 21.953], [6.303, 8.718, 19.64], [9.639, 3.408, 21.752], [0.89, 4.823, 22.234], [2.517, 8.728, 19.593], [2.841, 4.56, 17.836], [2.64, 0.686, 21.951], [9.621, 8.691, 19.634], [4.389, 8.699, 23.719], [0.669, 0.709, 18.329], [7.886, 3.45, 23.706], [1.959, 0.478, 13.569], [6.499, 1.687, 18.466], [9.641, 2.157, 23.336], [2.639, 8.66, 21.764], [4.387, 3.454, 23.705], [0.891, 10.071, 22.247], [5.849, 9.629, 17.812], [0.539, 3.892, 17.485], [10.194, 1.232, 16.554], [1.091, 5.997, 18.215], [2.776, 7.362, 14.322], [7.892, 4.823, 22.237], [0.89, 6.258, 23.765], [7.891, 9.87, 20.159], [4.391, 1.014, 23.764], [6.137, 3.413, 21.75], [6.138, 8.661, 21.764], [1.088, 4.7, 20.06], [7.81, 4.352, 20.087], [0.891, 1.013, 23.766], [0.893, 3.452, 23.704], [0.749, 9.549, 14.387], [2.641, 7.404, 23.343], [4.338, 4.528, 20.143], [7.896, 6.257, 23.767], [9.64, 0.68, 21.956], [6.142, 0.686, 21.953], [9.662, 5.605, 18.678], [4.259, 2.002, 19.626], [4.846, 7.237, 12.491], [8.046, 7.476, 19.413], [9.642, 5.936, 21.949], [9.638, 8.657, 21.762], [4.39, 6.259, 23.763], [5.974, 3.298, 19.619], [7.889, 10.071, 22.249], [6.141, 2.161, 23.334], [5.804, 6.935, 18.845], [2.637, 3.292, 19.676], [5.941, 4.555, 18.074], [9.275, 1.636, 18.901], [2.641, 2.162, 23.333], [4.416, 9.577, 20.074], [2.639, 5.938, 21.949], [2.388, 2.061, 17.728], [0.784, 7.503, 19.565], [8.185, 1.791, 17.265], [7.891, 1.012, 23.769], [9.642, 7.404, 23.343], [0.891, 8.699, 23.719], [6.142, 7.406, 23.345], [0.945, 2.196, 19.793], [7.886, 8.698, 23.72], [4.726, 5.04, 15.803], [4.466, 3.199, 14.989], [7.694, 5.732, 18.342], [9.526, 0.592, 14.727], [4.454, 0.77, 18.033], [4.857, 7.519, 16.306], [4.57, 6.614, 14.441], [8.401, 2.334, 14.832], [0.889, 6.727, 16.387], [5.509, 9.922, 14.743], [2.611, 10.118, 18.137], [8.367, 3.693, 17.635], [2.906, 4.683, 8.967], [8.917, 8.012, 12.274], [6.107, 0.575, 12.364], [2.981, 7.057, 18.538], [0.888, 9.978, 20.149], [10.06, 9.559, 17.982], [0.582, 1.657, 14.004], [4.786, 1.875, 16.436], [7.767, 6.845, 16.556], [6.55, 8.862, 16.05]]}, "structure_after_r2SCAN": {"cell_angstrom": [10.5, 10.5, 29.0], "elements": "O Si O O O O Si O O O Si O O O Si O O Si O Si O Si O O O Si O Si Si O Si Si O O O O Si O O O O O Si O O O O O Si Si Si Si O O O O O O O O Si O O Si Si Si O O Si O Si O O Hf O Hf Hf Hf Hf O Hf O Hf Hf O O Hf O Hf O Hf O Hf O O Hf O O O Hf O Hf O O O O O O O O O O Hf O O O O O O O O O O O Hf Hf Hf O Hf O O Hf O O O O Hf O Hf O Hf O O O Zr Zr Zr Zr O Zr O O O O O Na Na O O O O O O O Zr", "tags": "010100001001101001000101011101000010001111011110110101011011111010010011112211221221121212112222111112212221122121222111122212211112121112222121111111111111111111111", "positions_angstrom": [[2.121, 7.28, 5.231], [6.45, 8.499, 9.965], [10.264, 1.556, 7.966], [4.052, 1.488, 13.863], [2.691, 8.242, 7.72], [8.355, 8.876, 6.786], [4.831, 10.38, 6.115], [0.05, 10.174, 6.005], [6.326, 3.382, 13.788], [6.27, 8.581, 8.353], [0.687, 0.964, 6.742], [2.69, 8.236, 11.296], [1.653, 2.657, 9.687], [10.127, 7.461, 5.602], [1.747, 6.938, 11.335], [0.096, 8.623, 8.018], [5.405, 4.219, 6.381], [6.205, 5.425, 10.01], [1.073, 3.748, 7.571], [0.381, 2.865, 8.725], [3.674, 9.359, 5.536], [8.395, 3.244, 10.697], [3.021, 3.514, 5.708], [8.146, 10.49, 15.954], [0.8, 4.905, 5.247], [2.189, 3.59, 16.894], [2.634, 3.505, 15.386], [5.12, 0.314, 13.445], [0.868, 6.426, 5.815], [4.008, 4.873, 13.431], [1.425, 3.586, 5.996], [3.498, 0.993, 8.337], [4.831, 1.484, 5.641], [4.603, 10.494, 7.707], [7.558, 9.485, 10.676], [6.742, 6.724, 6.624], [9.913, 8.779, 6.556], [4.023, 2.496, 7.939], [3.499, 0.92, 9.915], [3.358, 3.074, 11.535], [9.444, 7.478, 14.407], [8.544, 3.644, 12.262], [6.857, 8.356, 6.868], [5.091, 4.9, 11.012], [2.587, 5.529, 11.22], [9.719, 3.436, 9.704], [6.831, 6.914, 10.265], [1.055, 6.288, 7.433], [3.771, 4.618, 11.898], [7.909, 3.641, 13.82], [1.317, 7.613, 8.323], [8.15, 6.666, 14.89], [0.813, 2.128, 5.592], [6.842, 7.469, 14.312], [2.126, 0.716, 7.485], [8.784, 10.594, 12.76], [3.972, 9.855, 12.737], [6.137, 9.443, 5.872], [7.354, 4.291, 9.959], [1.142, 7.052, 9.804], [4.179, 8.536, 11.79], [7.969, 1.665, 10.649], [0.702, 7.019, 12.518], [5.452, 5.758, 6.994], [7.674, 0.379, 11.642], [3.242, 7.932, 6.203], [4.287, 6.706, 6.387], [5.007, 8.964, 10.466], [4.372, 2.923, 6.396], [5.309, 5.519, 8.601], [2.542, 1.889, 10.814], [8.214, 5.119, 14.44], [1.738, 0.889, 11.728], [4.738, 6.179, 17.671], [2.907, 3.637, 21.715], [4.658, 5.051, 22.201], [0.995, 7.666, 14.59], [10.065, 3.784, 19.373], [4.657, 10.298, 22.215], [6.412, 6.163, 21.921], [6.567, 8.92, 19.613], [9.906, 3.633, 21.719], [1.157, 5.048, 22.201], [2.773, 8.93, 19.566], [3.068, 4.746, 17.802], [2.907, 0.911, 21.919], [9.869, 8.916, 19.602], [4.656, 8.924, 23.686], [0.914, 0.923, 18.311], [8.153, 3.676, 23.674], [2.116, 0.63, 13.631], [6.743, 1.869, 18.475], [9.908, 2.382, 23.303], [2.907, 8.885, 21.731], [4.654, 3.679, 23.672], [1.158, 10.296, 22.215], [6.077, 9.805, 17.775], [0.769, 4.055, 17.484], [10.387, 1.407, 16.504], [1.334, 6.198, 18.223], [2.94, 7.539, 14.263], [8.159, 5.049, 22.204], [1.157, 6.483, 23.732], [8.141, 10.084, 20.117], [4.658, 1.24, 23.731], [6.405, 3.638, 21.717], [6.405, 8.886, 21.731], [1.346, 4.915, 20.026], [8.06, 4.565, 20.05], [1.158, 1.239, 23.733], [1.16, 3.677, 23.672], [0.896, 9.712, 14.406], [2.908, 7.63, 23.31], [4.593, 4.749, 20.091], [8.163, 6.482, 23.735], [9.907, 0.906, 21.924], [6.41, 0.911, 21.921], [9.906, 5.798, 18.652], [4.507, 2.214, 19.608], [4.959, 7.337, 12.448], [8.311, 7.715, 19.296], [9.909, 6.161, 21.917], [9.906, 8.882, 21.73], [4.658, 6.484, 23.73], [6.223, 3.499, 19.603], [8.156, 10.296, 22.217], [6.408, 2.387, 23.302], [6.057, 7.133, 18.817], [2.888, 3.491, 19.666], [6.194, 4.737, 18.041], [9.536, 1.839, 18.886], [2.908, 2.387, 23.3], [4.678, 9.818, 20.02], [2.906, 6.163, 21.916], [2.634, 2.245, 17.719], [1.028, 7.725, 19.519], [8.413, 1.979, 17.278], [8.158, 1.237, 23.736], [9.909, 7.629, 23.31], [1.158, 8.924, 23.686], [6.409, 7.632, 23.312], [1.198, 2.404, 19.793], [8.153, 8.923, 23.688], [4.917, 5.191, 15.788], [4.667, 3.346, 14.991], [7.939, 5.923, 18.311], [9.682, 0.751, 14.715], [4.693, 0.945, 18.048], [5.042, 7.671, 16.267], [4.728, 6.752, 14.426], [8.557, 2.488, 14.764], [1.1, 6.893, 16.369], [5.684, 10.034, 14.702], [2.867, 10.294, 18.086], [8.596, 3.871, 17.6], [2.923, 4.651, 9.054], [9.097, 8.226, 12.294], [6.208, 0.66, 12.307], [3.235, 7.242, 18.543], [1.156, 10.202, 20.103], [10.323, 9.769, 17.943], [0.741, 1.824, 13.977], [5.038, 2.028, 16.413], [7.917, 6.985, 16.488], [6.74, 9.008, 16.035]]}, "run_times": ["melt and quench of 2 cells with the learned potential PET-MAD, 64 runs (165 atoms): 2,110 to 6,546 s each on 4 vCPUs (AMD EPYC, Intel Xeon).", "r²SCAN relaxation, 128 runs (165 atoms): 109 to 1,124 s each on 16 vCPUs (AMD EPYC, Intel Xeon).", "HSE06 single point, 4 runs (165 atoms): 453 to 757 s each on 16 vCPUs (AMD EPYC)."]}